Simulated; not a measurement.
{"formula": "Na3PbIn3Br8", "space_group": "R-3m", "property": "refractive index and optical absorption", "method": {"name": "r²SCAN+rVV10 by independent particles, moved to HSE06's gap, without excitons, local fields, phonons or spin–orbit coupling", "program": "dft", "known_error": "In our tests on 54 crystals with direct gaps over 1.2 eV, it missed the refractive index measured below the gap by 3% on average, while Abbe numbers were about a quarter too high, and absorption near the edge was often only half the measured."}, "notes": ["If p, d or f levels of Pb form a band edge, spin–orbit coupling mixes them, which can brighten a weak or forbidden transition, though not one that parity forbids.", "The onsets share the error of HSE06's gap. In our tests on 31 oxides and halides of Zn, Cd, Ga, In, Ge, Sn or Sb, HSE06's gap was nearly always narrower than the measured one, by 0.55 eV on average.", "In our tests on five halides of Tl or Pb, HSE06's gap with the coupling was 0.4 to 1.0 eV narrower than the measured one.", "Coordinates of k are in the reciprocal axes of the conventional cell.", "The remaining notes are on the crystal's structure and ground state.", "Without spin–orbit coupling, the gap in r²SCAN+rVV10 of a halide of Tl or Pb is typically about 10% too narrow."], "caution": "Some of these results are doubtful; see the notes after them.", "values": {"refractive_index_at_long_wavelengths": 2.05, "electronic_permittivity": 4.18, "refractive_index_at_589_nm": 2.14, "refractive_index_at_589_nm_by_polarisation": {"across c": 2.13, "along c": 2.17}, "birefringence_at_long_wavelengths": 0.045, "birefringence_at_589_nm": 0.047, "abbe_number": 14, "onset_of_direct_absorption_at_1_per_μm_eV": 3.69, "onset_above_band_gap_eV": 0.79, "onset_of_direct_absorption_at_10_per_μm_eV": 3.83, "direct_absorption_at_589_nm_per_μm": 0, "efficiency_of_an_ideal_solar_cell_0.5_μm_thick_by_direct_absorption_percent": 0.5}, "structure": {"cell": {"a": 8.569, "c": 22.84}, "sites": [["Na", "9d", 0.5, 0, 0.5], ["Pb", "3b", 0, 0, 0.5], ["In", "9e", 0.5, 0, 0], ["Br", "6c", 0, 0, 0.2383], ["Br", "18h", 0.1629, 0.8371, 0.0933]], "relaxed_in": "r²SCAN+rVV10", "starting_structure": "a calculated one from the Alexandria database"}, "ground_state": {"method": "r²SCAN+rVV10", "program": "dft", "energy_above_hull_meV_per_atom": 53, "magnetic_order": "none"}, "notes_on_the_results": {"notes": ["Every transition is moved up by 0.50 eV, which makes the least direct gap 3.58 eV, as in HSE06. The band gap in HSE06 is 2.90 eV, and without phonons nothing is absorbed between the two.", "The transition across r²SCAN+rVV10's least direct gap, at a point near k = (0, 0, 1.2), is weak: its Kane energy 2|p|²/m is 0.07 eV, as a mean over polarisations (0.00 across c and 0.21 along c). The first transition at that point whose mean Kane energy is 1 eV or more lies 0.23 eV higher.", "The polarisations' onsets lie close together: their spread, from where one reaches 1 per μm to where all do, is 0.02 eV.", "Up to 11 eV, the mean ε₂, smoothed by 0.1 eV, has peaks of 9.6 at 5.6 eV and 4.6 at 7.1 eV.", "Sunlight (AM1.5G) offers 2.4 mA/cm² above the band gap of 2.90 eV, of which a film 500 nm thick on a mirror, with no reflection at its front, absorbs 0.2 by direct transitions. With only the radiative loss of a perfect absorber with that gap, a film's efficiency would be 0.5%. With so indirect a gap a real film also absorbs with a phonon's help, as silicon does, and could be far more efficient.", "Spin–orbit coupling, which is left out, narrows the least direct gap by 0.37 eV, and may move the onsets by as much. A solar cell's efficiency could be far from this one."]}, "run_times": {"this_property": ["HSE06 single point with band energies (15 atoms, 25 k-points, bands at 4 k-points): 36 s on 16 vCPUs (Intel Xeon).", "r²SCAN+rVV10 single point with independent-particle optics (15 atoms, 50 k-points, 152 bands, k·p interpolation between the k-points): 2.1 min on 4 vCPUs (Intel Xeon).", "r²SCAN+rVV10 single point with independent-particle optics (15 atoms, 50 k-points, 1 k-point for the optics, 35 empty bands): 69 s on 4 vCPUs (Intel Xeon).", "Together these used 23 vCPU-minutes."]}}